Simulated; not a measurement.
{"formula": "CrTa2O5N", "space_group": "P1", "property": "altermagnetism and spin splitting", "method": {"name": "r²SCAN+U (U = 1 eV on Cr)", "program": "dft", "known_error": "Its classing of a given order agreed with a second analysis for all 137 antiferromagnets in our tests, so it is as sure as the calculated order and structure."}, "notes": ["These values belong to the calculated collinear order, which may well not be the real one, and another order would have others.", "The values leave out spin–orbit coupling.", "The remaining notes are on the crystal's structure and ground state.", "In our tests on oxides, the gap in r²SCAN with a U missed measured ones by 0.5 eV on average, and was about as often too wide as too narrow.", "r²SCAN+U can choose the wrong magnetic order, or give one to a crystal that really has none."], "values": {"is_altermagnet": false, "largest_spin_moment_within_a_sphere_μB": 2.44}, "structure": {"cell": {"a": 4.701, "b": 4.701, "c": 9.16, "alpha": 89.79, "beta": 89.93, "gamma": 89.72}, "sites": [["Cr", "1a", 0, 0, 0], ["Cr", "1a", 0.4988, 0.5019, 0.499], ["Ta", "1a", 0.0003, 0.99, 0.337], ["Ta", "1a", 0.0157, 0.0013, 0.6788], ["Ta", "1a", 0.504, 0.4741, 0.8358], ["Ta", "1a", 0.5088, 0.4871, 0.1606], ["O", "1a", 0.1923, 0.1965, 0.4982], ["O", "1a", 0.1949, 0.1954, 0.172], ["O", "1a", 0.2998, 0.6983, 0.335], ["O", "1a", 0.3068, 0.7001, 0.6635], ["O", "1a", 0.3089, 0.6955, 0.0016], ["O", "1a", 0.6945, 0.3039, 0.3333], ["O", "1a", 0.6986, 0.3063, 0.6637], ["O", "1a", 0.7991, 0.8036, 0.4955], ["O", "1a", 0.802, 0.8029, 0.1735], ["O", "1a", 0.8043, 0.8049, 0.8299], ["N", "1a", 0.1966, 0.198, 0.833], ["N", "1a", 0.6996, 0.3025, 0.0027]], "relaxed_in": "r²SCAN+U (U = 1 eV on Cr)", "starting_structure": "a calculated one from the Alexandria database"}, "ground_state": {"method": "r²SCAN+U", "program": "dft", "energy_above_hull_meV_per_atom": 45, "magnetic_order": "antiferromagnetic"}, "notes_on_the_results": {"notes": ["In the calculated order, spins are opposed in half of the Cr1–Cr1 pairs at 4.70 Å and in half of the Cr2–Cr2 pairs at 4.70 Å. An element's sites are numbered as they come in the structure. The real crystal's pattern can be another.", "It isn't an altermagnet, since a translation takes one spin's atoms to the other's, which makes the two spins' bands the same at every k-point. None of the orders that were searched is one."]}}